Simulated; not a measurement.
{"formula": "BiInO3", "space_group": "Pnma", "property": "large polarons", "method": {"name": "r²SCAN, by Fröhlich's model and Feynman's solution of it, from the band masses, the Born charges and the vibrations at Γ", "program": "dft", "known_error": "In our tests on six simple semiconductors and halides, the electrons' coupling lay within 20% of the value that follows from measurements in five (listed by Devreese, arXiv:cond-mat/0004497) and was half of it in CuCl (whose measured phonon we took from memory), and holes, edges of d or f bands and compounds of Pb, Bi or Po weren't tested."}, "notes": ["Spin–orbit coupling is left out. Where the edge is made of the p, d or f levels of Bi or In, it can change a mass severalfold, and the other values change with the mass.", "Masses are in electron masses, at the polar phonons' energy from each band edge, and α is the Fröhlich coupling. The model leaves out short-range forces, which can trap a carrier whatever its α.", "Here k is in the reciprocal vectors of the cell that is given.", "The remaining notes are on the crystal's structure and ground state.", "A real form can lie above another if it is made at high pressure or temperature. DFT can also misrank two forms, as r²SCAN puts rutile above anatase, and hcp Co above bcc.", "With spin–orbit coupling a gap in r²SCAN is usually too narrow, so it needn't be nearer the real one than the gap without."], "caution": "Some of these results are doubtful; see the notes after them.", "structure": {"cell": {"a": 6.039, "b": 8.125, "c": 5.6}, "sites": [["Bi", "4c", 0.0409, 0.25, 0.4882], ["In", "4a", 0, 0, 0], ["O", "4c", 0.4548, 0.25, 0.6327], ["O", "8d", 0.1841, 0.5575, 0.67]], "relaxed_in": "r²SCAN", "starting_structure": "a calculated one from the Materials Project"}, "values": {"electron_frohlich_coupling": 2.18, "electron_polaron_binding_meV": 113, "electron_polaron_mass_m_e": 1.0, "hole_frohlich_coupling": 4.77, "hole_polaron_binding_meV": 256, "hole_polaron_mass_m_e": 12, "mean_longitudinal_polar_phonon_meV": 50}, "ground_state": {"method": "r²SCAN", "program": "dft", "energy_above_hull_meV_per_atom": 36, "magnetic_order": "none"}, "notes_on_the_results": {"notes": ["ε∞ is 5.71 and ε₀ is 62.0, and 1/ε∞ − 1/ε₀, as a mean over directions, is 0.155. The longitudinal polar modes that screen most lie between 25 and 73 meV.", "Electrons, at a point near k = (0.27, 0, 0): the conductivity mass is 0.66, and α uses ⟨√m⟩² = 0.68. Summed over the polar modes, α is 2.18, and with a mean phonon of 50 meV the length √(ħ/2mω) is 10.6 Å. The polaron is bound by 113 meV, and its mass is 1.0.", "Holes, at a point near k = (0, 0, 0.17): the conductivity mass is 2.9, and α uses ⟨√m⟩² = 3.2. Summed over the polar modes, α is 4.77, and with a mean phonon of 50 meV the length √(ħ/2mω) is 4.9 Å. The polaron is bound by 256 meV, and its mass is 12. So heavy a carrier, with so short a length, may really be a small polaron, which this model doesn't describe.", "The remaining notes are on the crystal's structure and ground state.", "Another structure of this formula, one from the Materials Project in space group Pna2_1, lies 8 meV per atom below the crystal.", "Without spin–orbit coupling, a wide gap in r²SCAN of an oxide of Bi is typically within about 10% of the measured edge of absorption."]}, "run_times": {"this_property": ["r²SCAN DFPT Γ-point phonons, permittivity and Born charges with their ground state (20 atoms, 36 k-points, 144-point k-mesh for the field's response in a reduced basis): 4.5 min on 16 vCPUs (AMD EPYC).", "r²SCAN single point with band energies, 2 runs (20 atoms, 36 k-points): 7 s (bands at 99 k-points) and 10 s (bands at 105 k-points) on 16 vCPUs (AMD EPYC).", "r²SCAN single point with band energies (20 atoms, 36 k-points, bands at 1 k-point): 10 s on 4 vCPUs (Intel Xeon).", "Together these used 76 vCPU-minutes."]}}